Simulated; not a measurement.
{"material": "amorphous SiO₂/largely crystalline HfO₂ with an oxide layer of 75% Be and 25% Ge", "family": "dipole layers between amorphous silica and largely crystalline hafnia", "design": {"dopant": "Be", "codopant": "Ge", "share": 25}, "added_cations_1e14_per_cm2": {"Be": 5.44, "Ge": 1.81}, "method": "Learned potentials made this structure. NEP89 quenched the two films, and PET-MAD relaxed them, and then, with every mass set to 25 u, melted the middle of the stack at 5000 K, held it at 3200 K for 4.5 ps, cooled it to 1400 K in 9 ps and then to 100 K, and relaxed it. r²SCAN at 500 eV (PAW, Γ point, dipole correction) then relaxed it for up to 12 steps, towards 0.12 eV/Å. Atoms tagged 0 stayed where the potentials put them, and those tagged 2 moved as one body. The undoped stacks' and crystalline oxides' values were calculated beforehand in the DFT code, with the same PAW files. A threshold shift is the vacuum step of a blank, which is the same stack with a layer of HfO₂, less this stack's.", "check_against_measurements": "This method missed its check: for six elements, differences between mean shifts were 0.32 V off, where 0.25 was allowed and predicting no change gives 0.44. That supports a large change's direction, and not its size. The other quantities are unchecked. No measured shift was compared for Be. No measured shift was compared for Ge.", "limits": "There is no silicon channel, gate metal or fixed charge, and the layer was put at the interface by hand. The potentials have no explicit long-range electrostatics. PET-MAD's energies favour large dipoles more than r²SCAN's do, so it probably exaggerates differences between layers. The slab's free faces can set its gap. The melt's height is fixed by an assumed volume for each oxide, which the added thickness mostly repeats.", "note": "This is one small glass. Its step scatters from glass to glass by 0.6 to 1.2 V, depending on the layer, so only the mean of many is a prediction. A state's shares are as the DFT code divides it among the atoms, and another division would give other shares.", "zero_of_the_shifts": "The blank only adds HfO₂ to HfO₂, which should shift nothing, yet its vacuum step lies 0.26 ± 0.05 V from that of the stack with no layer, for an unknown cause. So the zero of these shifts is unsure by about that much, and those from the blank were mostly more negative than the measured ones.", "threshold_shift_of_all_cells_V": {"mean": 0.095, "standard_error": 0.079, "cells": 124, "mean_from_the_stack_with_no_layer": 0.355}, "r2SCAN": {"vacuum_step_hafnia_less_silica_eV": -2.461, "slab_gap_eV": 3.768, "highest_filled_state_shares": {"O": 0.95, "Si": 0.03, "Hf": 0.0, "Be": 0.01, "Ge": 0.01}, "lowest_empty_state_shares": {"O": 0.41, "Si": 0.0, "Hf": 0.59, "Be": 0.0, "Ge": 0.0}, "threshold_shift_V": 0.517, "largest_force_left_eV_per_angstrom": 0.552, "dopants": {"Be": {"effective_coordination_number": 2.9, "oxygen_bond_angstrom": 1.552, "share_of_its_oxygens_on_Si": 0.56, "share_of_its_oxygens_on_Hf": 0.44}, "Ge": {"effective_coordination_number": 3.81, "oxygen_bond_angstrom": 1.753, "share_of_its_oxygens_on_Si": 0.5, "share_of_its_oxygens_on_Hf": 0.25}}, "Si_O_Si_bridges": 39, "oxygens_on_one_Si": 18, "O_O_bonds": 0}, "structure_from_the_learned_potentials": {"cell_angstrom": [10.5, 10.5, 28.0], "elements": "O O O O O Si Si O Si Si Si Si O O O O O O Si O O O Si O Si Si O Si Si O O O O O O Si O O O O Si O O O O Si Si Si O O O Si Si Si O O O O O O O Si O O O Si O O Si Si O O Hf Hf O Hf Hf O Hf O O O O O Hf O O O O Hf O O Hf Hf Hf Hf Hf O Hf O O Hf Hf O O O O O O O O Hf O O Hf O Hf O O O O O Hf O O Hf O O O O O Hf O O O O Hf O Hf O O O Hf O O Be Be O O O O Be O O Ge Ge Be Be O Be O O", "tags": "111000101010110100111100010011000101110011101011010100111101110001110000212121122211121111122121111122212111222222222221211111122122211121121222111111111111111111", "positions_angstrom": [[7.541, 0.135, 10.445], [1.393, 8.16, 10.067], [1.102, 9.96, 12.029], [3.056, 2.138, 5.319], [9.836, 2.84, 7.612], [6.588, 8.017, 8.568], [9.58, 6.616, 13.286], [6.633, 6.939, 7.364], [2.858, 8.245, 9.416], [5.746, 5.693, 6.876], [8.161, 3.959, 12.741], [9.728, 3.36, 6.057], [9.676, 9.297, 10.322], [6.261, 2.279, 15.07], [7.892, 8.933, 8.414], [3.19, 0.994, 10.983], [4.562, 0.267, 6.486], [6.863, 2.815, 7.552], [5.3, 7.77, 11.196], [0.195, 4.401, 10.773], [7.497, 3.734, 16.921], [6.322, 7.312, 10.008], [1.737, 2.535, 6.152], [1.404, 1.349, 7.229], [3.181, 6.99, 6.732], [1.395, 4.947, 9.812], [0.522, 5.616, 8.561], [4.098, 9.515, 7.353], [0.416, 8.775, 11.204], [8.37, 3.641, 14.36], [2.936, 9.624, 8.504], [5.341, 8.984, 8.242], [10.031, 4.957, 6.182], [6.042, 0.966, 12.686], [1.696, 6.51, 6.331], [0.006, 2.828, 11.104], [3.93, 8.352, 10.608], [4.038, 8.18, 14.582], [3.284, 7.019, 8.366], [5.412, 4.876, 8.238], [7.702, 2.773, 15.529], [0.096, 1.806, 9.818], [1.361, 2.33, 11.932], [1.871, 3.975, 6.921], [9.155, 2.864, 11.993], [6.883, 3.196, 5.957], [3.824, 9.507, 15.418], [3.348, 2.792, 15.603], [3.531, 8.483, 6.23], [0.05, 5.631, 14.204], [0.426, 2.668, 5.197], [5.368, 1.345, 14.111], [5.512, 3.273, 8.352], [0.095, 1.511, 8.184], [6.676, 3.8, 12.235], [10.376, 7.598, 12.266], [2.225, 3.522, 9.484], [8.82, 7.662, 14.358], [6.562, 4.777, 5.827], [8.594, 5.546, 12.592], [8.431, 1.466, 16.059], [8.654, 10.03, 9.328], [9.449, 0.382, 8.086], [4.343, 6.039, 6.152], [8.344, 2.953, 5.349], [7.021, 10.275, 11.993], [5.53, 2.804, 9.866], [4.013, 2.294, 14.198], [0.892, 5.282, 7.022], [4.426, 1.811, 6.11], [4.299, 2.592, 7.533], [5.72, 2.302, 5.262], [7.482, 1.78, 22.373], [0.463, 8.007, 18.708], [2.23, 0.636, 22.793], [0.388, 2.651, 18.669], [3.982, 1.786, 22.373], [2.239, 6.978, 18.917], [9.332, 5.395, 17.58], [2.227, 5.89, 22.801], [0.479, 3.04, 20.794], [9.23, 8.329, 22.742], [5.705, 4.2, 18.962], [0.43, 6.574, 17.196], [4.171, 8.007, 18.683], [5.734, 0.636, 22.796], [5.778, 9.31, 19.162], [2.291, 10.067, 15.319], [2.262, 9.433, 19.169], [7.511, 8.264, 18.676], [8.026, 8.882, 16.76], [0.477, 5.565, 20.986], [3.977, 7.04, 22.37], [2.204, 5.518, 17.516], [9.23, 9.697, 21.264], [9.361, 0.051, 17.047], [7.344, 2.66, 18.77], [5.685, 1.651, 18.61], [2.221, 0.162, 17.579], [9.124, 4.137, 19.152], [9.227, 5.888, 22.803], [0.479, 1.782, 22.374], [5.731, 9.701, 21.268], [5.61, 5.518, 15.18], [5.729, 5.892, 22.8], [2.538, 5.95, 15.474], [9.044, 1.598, 18.631], [1.888, 3.35, 15.082], [7.482, 0.314, 20.975], [5.729, 3.078, 22.748], [9.23, 3.074, 22.756], [2.229, 9.703, 21.264], [2.226, 8.331, 22.736], [0.479, 8.291, 20.783], [7.48, 7.037, 22.373], [0.479, 0.318, 20.978], [9.229, 4.447, 21.281], [7.489, 3.037, 20.794], [5.726, 8.332, 22.742], [4.074, 6.394, 17.403], [3.98, 8.292, 20.784], [0.445, 4.097, 17.297], [4.001, 2.748, 18.625], [0.683, 9.237, 17.09], [2.268, 1.654, 18.999], [4.235, 6.338, 14.14], [2.391, 4.202, 19.078], [7.484, 8.286, 20.786], [3.978, 5.564, 20.987], [7.798, 6.307, 16.592], [3.983, 0.318, 20.98], [5.73, 4.452, 21.278], [2.231, 3.077, 22.748], [0.559, 1.238, 17.181], [9.295, 9.488, 19.027], [6.066, 6.896, 18.542], [0.478, 7.039, 22.37], [4.979, 10.494, 14.909], [5.843, 5.397, 17.154], [9.228, 0.631, 22.794], [3.418, 1.611, 16.73], [7.481, 5.564, 20.986], [2.227, 4.45, 21.277], [3.981, 3.04, 20.791], [3.879, 9.266, 17.059], [0.855, 9.546, 15.502], [8.167, 7.616, 15.812], [4.797, 6.496, 12.142], [2.458, 5.824, 10.593], [3.974, 3.899, 16.74], [9.978, 9.921, 15.076], [9.031, 9.333, 14.026], [6.068, 8.931, 12.012], [8.233, 10.017, 12.99], [1.617, 4.941, 14.367], [3.002, 2.681, 10.82], [1.853, 0.719, 11.721], [5.606, 3.461, 11.236], [4.077, 3.847, 11.579], [3.463, 5.353, 11.634], [2.758, 5.303, 13.108], [9.148, 6.907, 18.917]]}, "structure_after_r2SCAN": {"cell_angstrom": [10.5, 10.5, 28.0], "elements": "O O O O O Si Si O Si Si Si Si O O O O O O Si O O O Si O Si Si O Si Si O O O O O O Si O O O O Si O O O O Si Si Si O O O Si Si Si O O O O O O O Si O O O Si O O Si Si O O Hf Hf O Hf Hf O Hf O O O O O Hf O O O O Hf O O Hf Hf Hf Hf Hf O Hf O O Hf Hf O O O O O O O O Hf O O Hf O Hf O O O O O Hf O O Hf O O O O O Hf O O O O Hf O Hf O O O Hf O O Be Be O O O O Be O O Ge Ge Be Be O Be O O", "tags": "111000101010110100111100010011000101110011101011010100111101110001110000212121122211121111122121111122212111222222222221211111122122211121121222111111111111111111", "positions_angstrom": [[7.576, 0.239, 10.331], [1.367, 8.172, 9.963], [1.251, 10.014, 11.917], [3.056, 2.138, 5.319], [9.836, 2.84, 7.612], [6.588, 8.017, 8.568], [9.72, 6.739, 13.222], [6.633, 6.939, 7.364], [2.86, 8.242, 9.402], [5.746, 5.693, 6.876], [8.31, 4.073, 12.606], [9.728, 3.36, 6.057], [9.676, 9.343, 10.338], [6.516, 2.373, 14.888], [7.892, 8.933, 8.414], [3.26, 1.145, 10.962], [4.562, 0.267, 6.486], [6.863, 2.815, 7.552], [5.325, 7.883, 11.163], [0.356, 4.383, 10.796], [7.725, 4.076, 16.674], [6.338, 7.337, 10.009], [1.737, 2.535, 6.152], [1.404, 1.349, 7.229], [3.181, 6.99, 6.732], [1.476, 4.964, 9.788], [0.522, 5.616, 8.561], [4.098, 9.515, 7.353], [0.498, 8.862, 11.13], [8.651, 3.67, 14.203], [2.936, 9.624, 8.504], [5.341, 8.984, 8.242], [10.031, 4.957, 6.182], [6.157, 1.191, 12.442], [1.696, 6.51, 6.331], [0.11, 2.798, 11.116], [3.925, 8.408, 10.598], [4.212, 8.324, 14.327], [3.284, 7.019, 8.366], [5.412, 4.876, 8.238], [7.887, 2.969, 15.412], [0.218, 1.819, 9.782], [1.215, 2.243, 12.13], [1.871, 3.975, 6.921], [9.103, 2.935, 11.756], [6.883, 3.196, 5.957], [4.019, 9.674, 15.124], [3.593, 2.976, 15.405], [3.531, 8.483, 6.23], [0.16, 5.768, 14.199], [0.426, 2.668, 5.197], [5.558, 1.54, 13.898], [5.512, 3.273, 8.352], [0.095, 1.511, 8.184], [6.782, 4.008, 12.183], [10.532, 7.679, 12.209], [2.376, 3.575, 9.428], [8.981, 7.85, 14.241], [6.562, 4.777, 5.827], [8.747, 5.661, 12.524], [8.47, 1.802, 16.386], [8.677, 10.036, 9.294], [9.449, 0.382, 8.086], [4.343, 6.039, 6.152], [8.344, 2.953, 5.349], [7.075, 10.41, 11.869], [5.372, 2.809, 9.899], [4.266, 2.547, 13.995], [0.892, 5.282, 7.022], [4.426, 1.811, 6.11], [4.299, 2.592, 7.533], [5.72, 2.302, 5.262], [7.815, 1.876, 22.089], [0.782, 8.147, 18.434], [2.562, 0.733, 22.508], [0.782, 2.802, 18.422], [4.315, 1.883, 22.088], [2.53, 7.086, 18.717], [9.614, 5.57, 17.334], [2.56, 5.986, 22.516], [0.812, 3.136, 20.51], [9.562, 8.426, 22.457], [5.995, 4.3, 18.714], [0.715, 6.737, 16.965], [4.447, 8.187, 18.41], [6.067, 0.732, 22.511], [6.101, 9.421, 18.868], [2.501, 10.272, 15.038], [2.576, 9.542, 18.876], [7.789, 8.265, 18.39], [8.234, 9.158, 16.561], [0.81, 5.662, 20.701], [4.31, 7.136, 22.086], [2.486, 5.659, 17.321], [9.563, 9.794, 20.979], [9.625, 0.219, 16.962], [7.778, 2.735, 18.412], [6.064, 1.782, 18.341], [2.505, 0.311, 17.304], [9.411, 4.261, 18.851], [9.56, 5.984, 22.519], [0.812, 1.879, 22.089], [6.064, 9.797, 20.983], [5.897, 5.736, 14.999], [6.062, 5.988, 22.515], [2.7, 6.062, 15.314], [9.503, 1.686, 18.641], [2.107, 3.481, 14.949], [7.815, 0.411, 20.691], [6.062, 3.175, 22.463], [9.563, 3.171, 22.471], [2.562, 9.8, 20.98], [2.559, 8.428, 22.452], [0.812, 8.388, 20.499], [7.813, 7.133, 22.088], [0.812, 0.414, 20.693], [9.562, 4.543, 20.996], [7.822, 3.134, 20.51], [6.059, 8.429, 22.458], [4.323, 6.62, 17.096], [4.313, 8.388, 20.5], [0.735, 4.279, 17.064], [4.381, 2.839, 18.373], [0.93, 9.416, 16.821], [2.613, 1.742, 18.754], [4.384, 6.447, 14.052], [2.673, 4.271, 18.821], [7.817, 8.383, 20.501], [4.311, 5.661, 20.703], [7.99, 6.671, 16.584], [4.316, 0.414, 20.695], [6.062, 4.549, 20.993], [2.564, 3.174, 22.463], [0.839, 1.412, 16.921], [9.59, 9.569, 18.768], [6.245, 6.987, 18.454], [0.811, 7.135, 22.085], [5.173, 10.663, 14.634], [6.071, 5.576, 16.981], [9.561, 0.728, 22.509], [3.72, 1.767, 16.49], [7.814, 5.66, 20.702], [2.56, 4.547, 20.992], [4.314, 3.136, 20.506], [4.126, 9.441, 16.762], [1.032, 9.844, 15.232], [8.336, 7.886, 15.656], [4.899, 6.588, 12.084], [2.531, 5.906, 10.502], [4.258, 4.071, 16.525], [10.115, 10.224, 14.897], [9.168, 9.547, 13.887], [6.094, 9.092, 11.912], [8.256, 10.17, 12.908], [1.734, 5.049, 14.237], [3.499, 2.762, 10.484], [1.89, 0.906, 11.71], [5.679, 3.669, 11.285], [4.192, 4.015, 11.537], [3.512, 5.465, 11.565], [2.832, 5.483, 12.991], [9.488, 7.004, 18.73]]}, "run_times": ["melt and quench of 2 cells with the learned potential PET-MAD, 64 runs (162 atoms): 2,275 to 5,627 s each on 4 vCPUs (AMD EPYC, Intel Xeon).", "r²SCAN relaxation, 128 runs (162 atoms): 109 to 960 s each on 16 vCPUs (AMD EPYC, Intel Xeon).", "HSE06 single point, 4 runs (162 atoms): 334 to 816 s each on 16 vCPUs (AMD EPYC, Intel Xeon)."]}